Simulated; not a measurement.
{"formula": "CuZn2AlS4", "space_group": "I-42m", "property": "Raman spectrum", "method": {"name": "harmonic modes at Γ, from force constants, Born charges and Raman tensors by perturbation theory in r²SCAN, with Placzek's formula for a powder's areas at 532 nm and 300 K, off resonance", "program": "The DFT code, with our own scripts for the modes, their symmetries and their areas", "known_error": "In our tests on 40 insulators, half of 110 measured Raman lines were met within 1.4%, and nine in ten within 7%; the line of largest area was the one that is measured strongest in 8 of 10 crystals (whose spectra we took from memory), and no efficiency was set against a measured one."}, "notes": ["Strongest means of largest area. Widths aren't calculated, and a narrow line may stand taller.", "Only a few kinds of bond are examined in naming a mode's motion, so it may also stretch others.", "The remaining notes are on the crystal's structure and ground state.", "r²SCAN puts Cu's and Ag's filled d levels too high, so such a compound's gap is typically 0.6 to 1.1 eV too narrow, and can close."], "caution": "Some of these results are doubtful; see the notes after them.", "values": {"lines_allowed_by_symmetry": 14, "strongest_line_cm-1": 299, "strongest_line_percent_of_area": 44, "strongest_line_efficiency_1e-9_per_cm_per_sr": 440, "total_efficiency_1e-9_per_cm_per_sr": 990, "lines": [{"frequency_cm-1": 87, "symmetry": "E", "area_percent_of_strongest": "<1", "kinetic_energy_and_motion": "Cu 51%, Zn 33%"}, {"frequency_cm-1": 103, "symmetry": "B1", "area_percent_of_strongest": 2, "kinetic_energy_and_motion": "Zn 88%"}, {"frequency_cm-1": 111, "symmetry": "B2", "area_percent_of_strongest": 4, "kinetic_energy_and_motion": "Cu 72%"}, {"frequency_cm-1": 136, "symmetry": "E", "area_percent_of_strongest": "<1", "kinetic_energy_and_motion": "Zn 69%, S 19%"}, {"frequency_cm-1": 188, "symmetry": "E", "area_percent_of_strongest": 53, "kinetic_energy_and_motion": "S 31%, Zn 28%, Cu 27%; stretches Cu–S"}, {"frequency_cm-1": 243, "symmetry": "B2", "area_percent_of_strongest": 11, "kinetic_energy_and_motion": "Zn 44%, S 32%, Al 21%"}, {"frequency_cm-1": 270, "symmetry": "B2", "area_percent_of_strongest": 18, "kinetic_energy_and_motion": "S 77%; stretches Cu–S"}, {"frequency_cm-1": 294, "symmetry": "E", "area_percent_of_strongest": 22, "kinetic_energy_and_motion": "S 79%"}, {"frequency_cm-1": 299, "symmetry": "A1", "area_percent_of_strongest": 100, "kinetic_energy_and_motion": "S 100%; stretches Cu–S"}, {"frequency_cm-1": 300, "symmetry": "E", "area_percent_of_strongest": 2, "kinetic_energy_and_motion": "S 79%, Zn 19%"}, {"frequency_cm-1": 342, "symmetry": "B1", "area_percent_of_strongest": "<1", "kinetic_energy_and_motion": "S 88%"}, {"frequency_cm-1": 355, "symmetry": "A1", "area_percent_of_strongest": 12, "kinetic_energy_and_motion": "S 100%"}, {"frequency_cm-1": 432, "symmetry": "E", "area_percent_of_strongest": 1, "kinetic_energy_and_motion": "Al 59%, S 41%; stretches Al–S"}, {"frequency_cm-1": 435, "symmetry": "B2", "area_percent_of_strongest": "<1", "kinetic_energy_and_motion": "Al 56%, S 44%; stretches Al–S"}], "optical_modes_by_where_symmetry_allows_them": {"Raman": "2A1 + 2B1", "Raman and infrared": "4B2 + 6E", "neither Raman nor infrared": "A2"}, "mean_electronic_permittivity": 5.72}, "structure": {"cell": {"a": 5.343, "c": 10.63}, "sites": [["Cu", "2a", 0, 0, 0], ["Zn", "4d", 0, 0.5, 0.25], ["Al", "2b", 0, 0, 0.5], ["S", "8i", 0.2463, 0.2463, 0.3786]], "relaxed_in": "r²SCAN", "starting_structure": "a calculated one, made by putting other elements into a structure from the Materials Project or the Crystallography Open Database and relaxing it with the learned potential PET-OMat"}, "ground_state": {"method": "r²SCAN", "program": "dft", "energy_above_hull_meV_per_atom": 1, "magnetic_order": "none"}, "notes_on_the_results": {"notes": ["In the vibration at 299 cm⁻¹, with the largest move of an atom taken as 0.1 Å, the first-order changes of length include +0.03 Å for Al–S (2.26 Å long), −0.10 Å for Cu–S (2.31 Å long) and +0.04 Å for Zn–S (2.33 Å long).", "With a least direct gap of only 2.19 eV in r²SCAN, the Raman strengths are rough, and in our test a gap of 1.2 eV gave ZnO the wrong strongest line. They grow fast as a gap narrows, so any error in the gap shows in them, and a laser of 2.33 eV that is near the real gap, or above it, gives other strengths, by resonance.", "Polar modes are given at their transverse frequencies, with only the Raman area that is scattered within about 15 cm⁻¹ of those. Their longitudinal and oblique waves scatter at other frequencies, up to 468 cm⁻¹, and are left out of the lines, the total and the shares.", "A separate calculation of its harmonic spectrum, by frozen waves, found no imaginary mode at its own wavevectors."]}, "run_times": {"this_property": ["r²SCAN DFPT Γ-point phonons, permittivity and Born charges with their ground state (8 atoms, 5×5×5 k-mesh, further k-points of its own for the field's response): 45 s on 4 vCPUs (AMD EPYC 9R45).", "r²SCAN DFPT Raman tensors and χ⁽²⁾ with their ground state (8 atoms, 5×5×5 k-mesh, 6×6×6 k-mesh for the density and further k-points of its own for the field's response): 3.6 min on 16 vCPUs (AMD EPYC).", "Together these used 60 vCPU-minutes."]}}